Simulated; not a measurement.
{"formula": "BaMgH3F", "space_group": "Cmcm", "property": "effective masses", "method": {"name": "r²SCAN without spin–orbit coupling or phonons, as the bare bands' conductivity masses, averaged over each edge's carriers at 300 K", "program": "The DFT code and BoltzTraP2 26.3.1", "known_error": "In our tests against HSE06 with spin–orbit coupling, r²SCAN's mean masses were 8% off for the electrons of 12 semiconductors and 13% off for the holes of nine, which were mostly too light."}, "notes": ["A carrier's mass is the harmonic mean over directions.", "The distance to the next band is the least at one k-point, among the states within 0.1 eV of the edge.", "Coordinates of k are in the reciprocal axes of the conventional cell.", "The remaining notes are on the crystal's structure and ground state.", "The gap in r²SCAN is typically 20 to 30% too narrow, by our tests."], "structure": {"cell": {"a": 4.163, "b": 13.703, "c": 5.647}, "sites": [["Ba", "4c", 0, 0.3636, 0.25], ["Mg", "4c", 0, 0.096, 0.25], ["H", "4a", 0, 0, 0], ["H", "8f", 0, 0.1899, 0.0093], ["F", "4c", 0, 0.5831, 0.25]], "relaxed_in": "r²SCAN", "starting_structure": "a calculated one, made by putting other elements into a structure from the Materials Project or the Crystallography Open Database and relaxing it with the learned potential PET-OMat"}, "values": {"electron_mass_mₑ": 0.47, "electron_masses_by_direction_mₑ": {"along c": 0.3, "along a": 0.54, "along b": 0.79}, "electron_density_of_states_mass_mₑ": 0.5, "effective_density_of_conduction_states_at_300_K_per_cm3": 8.9e+18, "conduction_bottom_at": "Γ", "distance_to_the_next_conduction_band_eV": 1.0, "hole_mass_mₑ": 0.69, "hole_masses_by_direction_mₑ": {"along c": 0.6, "along b": 0.72, "along a": 0.78}, "hole_density_of_states_mass_mₑ": 0.67, "effective_density_of_valence_states_at_300_K_per_cm3": 1.4e+19, "valence_top_at": "zone-boundary point k = (0, 1, 0)", "distance_to_the_next_valence_band_eV": 1.67}, "ground_state": {"method": "r²SCAN", "program": "dft", "energy_above_hull_meV_per_atom": 24, "magnetic_order": "none"}, "run_times": {"this_property": ["r²SCAN single point with band energies, 2 runs (12 atoms, 72 k-points): 6 s (bands at 41 k-points) and 13 s (bands at 70 k-points) on 4 vCPUs (Intel Xeon).", "r²SCAN single point with band energies, 4 runs (12 atoms, 72 k-points): from 6 s to 12 s (both of those: bands at 320 k-points) on 16 vCPUs, summing to 34 s.", "BoltzTraP2, band interpolation and Boltzmann transport (12 atoms, 2 bands, 383 irreducible k-points): 15 s on 4 vCPUs (Intel Xeon).", "Together these used 11 vCPU-minutes."]}}